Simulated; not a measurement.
{"formula": "Cu2HgSnTe4", "space_group": "I-42m", "property": "point defect", "of": {"defect": "La on Hg's site"}, "method": {"name": "r²SCAN+rVV10 supercell at one k-point, searched from several starting structures in PBEsol, corrected for its size, and set against HSE06's band edges", "program": "VASP 6.6.1, with our DFT code for the band edges and the permittivity, and pydefect 0.10.1 for the correction", "known_error": "Twenty donors' levels were 0.15 eV from measured ones on average, but the seven deeper than 0.1 eV were 0.4 off and the worst 1.4; formation energies were 0.5 eV off for Schottky and Frenkel pairs, nearly all in halides, and a like calculation of neutral oxygen vacancies was 0.8 eV off; those tests had no host whose gap r²SCAN closes."}, "notes": ["Charges from +1 to −1 were calculated, in a supercell of 48 atoms whose images lie 11.6 Å apart. There, at one mean-value k-point, away from Γ, VASP relaxed ten defect structures with PBEsol, and then, with r²SCAN+rVV10, the best at each charge that the defect held. A relaxation stops, often at its first step in the second functional, once it is predicted to gain under 4 meV more in the first or 8 meV in the second, and that gain is counted. One that runs out of steps may have up to 50 meV left. The size correction (after Kumagai and Oba) uses a static permittivity of 13.0 to 14.7 by axis, from our DFT code's perturbation theory with r²SCAN. That functional gives this crystal next to no gap, so the permittivity is a rough one, from a coarse k-mesh that avoids the points of high symmetry, and with the response to a field in HSE06.", "Where La has a partly filled d or f shell, its levels are less sure, since r²SCAN misplaces such a shell.", "The remaining notes are on the crystal's structure and ground state.", "r²SCAN+rVV10 puts Cu's and Ag's filled d levels too high, so such a compound's gap is typically 0.6 to 1.1 eV too narrow, and can close."], "caution": "Some of these results are doubtful; see the notes after them.", "structure": {"cell": {"a": 6.22, "c": 12.295}, "sites": [["Cu", "4d", 0, 0.5, 0.25], ["Hg", "2a", 0, 0, 0], ["Sn", "2b", 0, 0, 0.5], ["Te", "8i", 0.2476, 0.2476, 0.3574]], "relaxed_in": "r²SCAN+rVV10", "starting_structure": "a calculated one from the Materials Project"}, "values": {"host_band_gap_eV": 0.39, "stable_charges": [1, 0], "transition_levels": [{"charges": "+1/0", "above_valence_band_eV": 0.38, "below_conduction_band_eV": 0.01, "kind": "shallow donor"}], "formation_energy_with_fermi_level_at_valence_band_top_eV": {"+1": 1.51, "0": 1.89, "-1": 2.93}, "formation_energy_with_fermi_level_in_mid_gap_eV": 1.71, "growth_for_these_energies": {"favours_the_defect": "most", "chemical_potentials_from_elements_at_0_K_eV": {"La": -4.48, "Hg": -0.1}, "in_equilibrium_with": ["elemental Cu", "solid SnTe from the Materials Project", "solid Cu₅Sn₂Te₇ from the Materials Project", "solid LaTe₂ from the Materials Project"]}}, "ground_state": {"method": "r²SCAN+rVV10", "program": "our DFT code", "energy_above_hull_meV_per_atom": 2, "magnetic_order": "none"}, "notes_on_the_results": {"notes": ["Aligned by the mean electrostatic potential, HSE06's valence-band top lies 0.36 eV below r²SCAN+rVV10's, and its conduction-band bottom 0.12 eV above r²SCAN+rVV10's, whose bands overlap by 0.10 eV with the supercell's settings. Since its bands meet or nearly do, r²SCAN+rVV10's edges needn't be the same states as HSE06's, so whatever rests on them is rough. Spin–orbit coupling is left out, and may narrow that gap by up to a few tenths of an eV. Unless it is said below, a deep level stays put while those edges move, so its depth changes by that edge's shift.", "The level (+1/0) is shallow: no deeper state of its electron was found by a search that began in PBEsol, and a hydrogen-like model with a calculated band mass of 0.15 free-electron masses binds it by under 0.01 eV. No negative state was found to be stable in the gap (though the crossing (+1/−1) lies only 0.32 eV inside the conduction band).", "At a charge of +1, it has 4 Te at 3.02 to 3.56 Å, 2 Cu at 3.21 to 3.25 Å and 1 Sn at 3.63 Å, where Hg had 4 Te at 2.83 Å (of which 1 Te is now 3.79 Å away), and lies 1.5 Å off the site.", "At a charge of −1 it or the atoms near it can rearrange, but the best such structure that was found misses being stable by 0.66 eV where it comes nearest: it has 1 Sn at 3.06 Å, 2 Cu at 3.10 to 3.16 Å and 6 Te at 3.10 to 3.47 Å, where Hg had 4 Te at 2.83 Å (of which 1 Te is now 4.21 Å away), and lies 2.1 Å off the site, and 2 Te atoms have moved 0.7 to 0.8 Å off their sites.", "These energies put the crystal 2 meV per atom above its competing phases of other formulas, which is within the functional's error, so it is taken as level with them, which narrows the chemical potentials' range or fixes them.", "With so narrow a gap in r²SCAN the bands are far from parabolic, so the band mass is rough, and so is a shallow level's depth. Only the nearest neighbours are listed, so longer bonds may be left out."]}, "run_times": {"this_property": ["Our DFT code, r²SCAN single point, 2 runs (8 atoms): 10 s (36 k-points) and 32 s (392 k-points) on 4 vCPUs (Intel Xeon).", "Our DFT code, r²SCAN single point with band energies, 2 runs (8 atoms, 200 k-points): 13 s (bands at 100 k-points) and 20 s (bands at 301 k-points) on 16 vCPUs (AMD EPYC).", "Our DFT code, r²SCAN single point with band energies, 2 runs (8 atoms): 13 s (75 k-points, bands at 4 k-points) and 23 s (200 k-points, bands at 7 k-points) on 4 vCPUs (Intel Xeon).", "Our DFT code, HSE06 single point with band energies, 2 runs (8 atoms, 75 k-points): 35 s (bands at 1 k-point) and 80 s (bands at 3 k-points) on 16 vCPUs (AMD EPYC).", "Our DFT code, HSE06 single point (8 atoms, 75 k-points): 46 s on 16 vCPUs (AMD EPYC).", "Our DFT code, r²SCAN DFPT permittivity and Born charges with their ground state, stopped by an error (8 atoms, 32 k-points): 15 s on 16 vCPUs (AMD EPYC).", "Our DFT code, HSE06 DFPT permittivity and Born charges with their ground state (8 atoms, 32 k-points): 32 min on 16 vCPUs (AMD EPYC).", "Our DFT code, r²SCAN DFPT Γ-point phonons with their ground state (8 atoms, 32 k-points): 43 min on 4 vCPUs (Intel Xeon).", "pydefect, finite-size charge corrections, 9 runs: 2 to 3 s each on 4 vCPUs (AMD EPYC), summing to 22 s.", "Its runs, timed or not, include those on the perfect crystal, and any on an element, but not those behind its hull of competing phases."]}}